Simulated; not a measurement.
{"formula": "MnTi3O8", "space_group": "P6_3mc", "property": "relaxed structure and formation energy", "method": {"name": "r²SCAN+U (U = 1.7 eV on Mn and 1.4 eV on Ti)", "program": "dft", "known_error": "On oxides and halides with a U in our tests, it missed measured formation enthalpies by 0.03 eV per atom and volumes by 1% on average. Its competing phases and elements may have used any of our builds. Put on one zero, their energies agreed within 0.13 meV per atom in nine of ten, but about one magnetic run in fifty ended in another state."}, "notes": ["A learned potential took the relaxation's first steps, and DFT finished it. No distortion of lower symmetry was looked for, except any that an order of spins or orbitals brings, so the crystal may be unstable against one.", "The hull is built from a list of measured and predicted phases of these elements, in the same method. Most of those were relaxed by a learned potential and then loosely by DFT, which in a few left the potential's cell as it was.", "The energies of the metals with a U, and of O₂, F₂ and Cl₂, each have a shift that is fitted to measured formation enthalpies.", "A label such as O1 counts that element's sites, in the structure's order.", "The formation energy is relative to Mn's fitted energy, Ti's fitted energy and O₂'s fitted energy.", "Our list of phases has no other structure of this formula, so none was compared.", "The relaxed crystal is itself among the listed phases, one from the Materials Project.", "In our tests on oxides, the gap in r²SCAN with a U missed measured ones by 0.5 eV on average, and was about as often too wide as too narrow.", "r²SCAN+U can choose the wrong magnetic order, or give one to a crystal that really has none."], "structure": {"cell": {"a": 5.908, "c": 8.728}, "sites": [["Mn", "2b", "1/3", "2/3", 0], ["Ti", "6c", 0.1667, 0.8333, 0.2766], ["O", "2a", 0, 0, 0.1702], ["O", "2b", "1/3", "2/3", 0.3876], ["O", "6c", 0.1738, 0.8262, 0.8774], ["O", "6c", 0.4726, 0.5274, 0.1381]], "relaxed_in": "r²SCAN+U (U = 1.7 eV on Mn and 1.4 eV on Ti)", "before_relaxation": {"source": "a calculated one from the Alexandria database", "space_group": "P6_3mc", "cell": {"a": 5.943, "c": 8.932}, "sites": [["Mn", "2b", "1/3", "2/3", 0], ["Ti", "6c", 0.1665, 0.8335, 0.276], ["O", "2a", 0, 0, 0.1703], ["O", "2b", "1/3", "2/3", 0.3862], ["O", "6c", 0.1731, 0.8269, 0.876], ["O", "6c", 0.4733, 0.5267, 0.1391]]}}, "values": {"formation_energy_eV_per_atom": -2.834, "energy_above_hull_meV_per_atom": 101, "band_gap_eV": 2.55, "gap_is_direct": false, "least_direct_gap_eV": 2.58, "density_g_per_cm3": 4.11, "volume_Å3_per_atom": 10.99, "magnetic_order": "ferromagnetic", "kind_of_order_is_decided_in_this_method": true, "net_moment_μB_per_formula_unit": 3.0, "dimensions_of_bonding": 3, "is_polar": true, "nearest_neighbours_Å": {"Mn–O": 1.87, "Ti–O": 1.94}, "neighbours": {"Mn": "6 O (3 at 1.87 and 3 at 1.95 Å) [MnO₆ octahedron, angles 83 to 93°]", "Ti": "6 O at 1.94 to 1.99 Å [TiO₆ octahedron, angles 77 to 104°]", "O1": "3 Ti at 1.94 Å", "O2": "3 Ti at 1.96 Å", "O3": "1 Mn at 1.95 Å and 2 Ti at 1.95 Å", "O4": "1 Mn at 1.87 Å and 2 Ti at 1.99 Å"}, "shortest_distances_of_other_pairs_Å": {"Ti–Ti": 2.95, "Mn–Ti": 2.96}, "lowest_mixture_of_other_formulas": [{"formula": "TiO2", "space_group": "I4_1/amd", "share_of_atoms": 0.75, "formation_energy_eV_per_atom": -3.301, "structure_is_from": "the Materials Project"}, {"formula": "MnO2", "space_group": "P4_2/mnm", "share_of_atoms": 0.25, "formation_energy_eV_per_atom": -1.836, "structure_is_from": "the Materials Project"}], "energy_above_that_mixture_meV_per_atom": 101}, "notes_on_the_results": {"notes": ["Through its 6 O, Mn shares edges with 3 Ti, and corners with 6 Ti. Through its 6 O, Ti shares edges with 1 Mn and 4 Ti, and corners with 2 Mn.", "The TiO₂ in the mixture lies 8 meV per atom below its usual form, which is in space group P4_2/mnm (COD 9001681).", "Occupations of the d shells' natural orbitals, out of 1 for each spin, with U = 1.7 eV on Mn and 1.4 eV on Ti: Mn, majority 0.99 × 3, 0.50 × 2 and minority 0.32 × 2, 0.13, 0.10 × 2; Ti, majority 0.31, 0.29, 0.19, 0.16, 0.15 and minority 0.30, 0.29, 0.18, 0.15, 0.14.", "The band gap is indirect, from M to a point near k = (0.1, 0.05, 0). Both edges of the gap belong to the majority spin. The least direct gap within one spin lies at Γ. Here k is in the reciprocal axes of the conventional cell."]}, "run_times": {"relaxation_and_ground_state": ["The learned potential PET-OMat, first guess at the structure, which DFT may not use (24 atoms): 11 s on 4 vCPUs (Intel Xeon).", "r²SCAN+U single point, 4 runs (24 atoms, spin-polarised): from 14 s (48 k-points, light settings) to 21 s (48 k-points) on 4 vCPUs, summing to 69 s.", "r²SCAN+U single point, 7 runs (spin-polarised): from 14 s (48 atoms, 24 k-points, light settings) to 49 s (48 atoms, 120 k-points) on 16 vCPUs (AMD EPYC), summing to 2.7 min.", "r²SCAN+U relaxation (24 atoms, 48 k-points, spin-polarised, 7 steps): 17 s on 16 vCPUs (AMD EPYC).", "r²SCAN+U single point (24 atoms, 48 k-points, light settings): 17 s on 4 vCPUs (Intel Xeon).", "r²SCAN+U single point with band energies, 2 runs (24 atoms, 240 k-points, spin-polarised): 25 s (bands at 28 k-points) and 37 s (bands at 50 k-points) on 16 vCPUs (AMD EPYC).", "Together these used 71 vCPU-minutes."]}}